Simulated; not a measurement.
{"film": "amorphous InGaZnO₄", "defect": "one added H", "method": "Plane-wave PAW DFT in VASP 6.6.1, with the potentials In_d, Ga_d_GW, Zn, O and H, at 450 eV, in a periodic amorphous cell of about 72 metal atoms, made self-consistent at the one k-point (¼, ¼, ¼). Each run begins with a rough one in PBEsol, which in a charged cell gives a BRMIX warning, as it starts from neutral atoms. Every run is a single point at a structure that r²SCAN relaxed in our DFT code, in a cell that a learned potential had quenched. A defect's structure is a minimum from a search about one site. It needn't be the lowest there, nor its charge the stable one. The cell has one defect for about 100 O, and a uniform background cancels any charge. Its O are matched to the perfect film's by the least movement, which also names any vacant site, and a distance from the defect is from the nearest of that site and its H. r²SCAN and LAK are meta-GGAs, and HSE06 is a screened hybrid. A shift is a core electron's binding energy, as XPS sees it, less its element's mean in the perfect cell. An initial-state shift has no hole, and is that of the depth of r²SCAN's 1s level, for the metals too. A shift with the hole comes from the cost in total energy of taking an electron from one atom's O 1s, In 3d, Ga 2p or Zn 2p shell and out of the cell, while the valence electrons relax, without spin, and the atoms and the other core electrons are held. That cost less the 1s level's depth is set against its mean over eight O, or two atoms of that metal, drawn at random from the perfect cell, and the difference is added to the initial-state shift. A defect's cell is aligned with the perfect one on the levels of the half of the atoms that lie furthest from the defect. The atoms described are any hydroxyl's O, the nearest metal to any H on metal and, where electrons are trapped, the nearby metal or pair of metals whose spheres gain most s electrons in r²SCAN. Beside an H, those must also match the metals that hold the electrons in our DFT code. If that leaves no O or no metal, the most changed one is added, which is that within 4 Å whose 1s level the defect moves most, up or down. In, Ga and Zn count as bonded to O within 2.65, 2.35 and 2.5 Å, and to H within 2.45, 2.2 and 2.25, and H to O within 1.3.", "film's_making": "The film is modelled by 8 cubic, periodic and stoichiometric cells of 168 atoms, with no surface and no hydrogen of their own. A learned potential cooled each from a melt, at 10 K/ps from 1,900 to 700 K, at no pressure. r²SCAN relaxed the cells to zero pressure, though a cube keeps a shear stress of about 1 GPa, and aged them: it put a vacancy (neutral, and +2) or a proton at each O, or a hydride beside each metal atom, relaxed, undid that and relaxed again, and kept any form that was over 0.04 eV lower with no O–O or metal–metal bond. A wider search can still find lower ones. A sputtered or ALD film isn't made so, and its structure may differ.", "known_errors": "An initial-state shift can have the wrong sign beside a defect: in our first 450 or so defects, r²SCAN's hole added 0.4 to 1.0 eV at a hydroxyl, and took 0.3 to 1.0 eV from a metal with trapped electrons, 0.2 ± 0.1 from a hydride's metal and 0.1 ± 0.2 from an O beside a vacancy. Beside a charged defect that was alone, with no free carriers, the shifts would be roughly 0.2 eV higher for each positive charge and lower for each negative one, which can be 100% of them, and that isn't added. The few drawn atoms leave the zero of the shifts with a hole unsure by about 0.04 eV, or 8% of a shift of 0.5 eV. In five defects' cells, a cutoff of 600 eV or four k-points moved r²SCAN's shifts by at most 0.01 eV, or 2% of their mean size. Between gases, such shifts were within about 5% of those of PySCF with all electrons, though each metal had only two or three gases. No larger cell was tried, and no second code has repeated a film.", "lab_check": "Against hydroxyls' measured O 1s shifts in eight crystalline hydroxides and oxyhydroxides, r²SCAN's were 14% (0.16 eV) off on average, mostly too small, which passes our bar of 25%. LAK's and HSE06's were 12% off. In amorphous InGaZnO₄, ZnGa₂O₄ and ZnAl₂O₄, seven separations of O 1s from a metal's line, less the same in that metal's own oxide, were 92% (0.23 eV) off in r²SCAN, which misses that bar, though the sources themselves scatter by 0.1 to 0.3 eV. The shifts of metal–metal bonds in GaSe and InSe had the right sign and were 33% too small, but are too few for a test. No shift at a vacancy or a hydride was checked.", "series": "XPS shifts: added H atoms in amorphous InGaZnO₄", "cell": {"name": "cell 6, site 161", "atoms_with_no_defect": "In24 Ga24 Zn24 O96", "side_Å": 12.75, "film's_density_g/cm³": 5.84}, "charge": "+1", "hydrogen_is": "a hydroxyl", "atoms_within_4_Å_of_the_defect_or_described_below,_by_their_numbers_in_this_cell,_xyz_in_Å": "H 168: 0.00 0.00 0.00; O 150: 0.98 -0.07 -0.14; O 101: -1.80 -0.26 -0.26; In 4: 1.08 -0.42 -2.26; In 22: 1.67 -1.79 1.13; Ga 42: -1.98 -1.66 0.89; O 125: 0.59 -0.39 2.77; O 161: -0.41 -2.71 0.90; O 145: -0.79 0.58 -2.75; Ga 30: -2.28 0.78 -1.65; In 12: 2.28 2.05 -0.44; Ga 41: 0.77 1.46 2.67; O 134: -0.70 2.36 2.07; O 73: 0.53 3.22 -0.45; Ga 32: -1.20 3.10 0.37; O 117: 2.29 1.82 1.66; O 153: 1.81 1.61 -2.49; O 97: 0.69 -2.55 -2.30; O 158: -1.90 2.61 -1.42; O 142: -2.29 -1.02 2.57; In 9: -0.05 2.66 -2.59; O 78: 3.00 -1.34 -2.02; O 133: 3.65 -0.94 1.07; O 95: 1.86 -3.50 -0.06", "atoms": [{"line": "O 1s of atom 150", "is": "a hydroxyl's O", "neighbours_(and_how_many_O_each_metal_has)": "In at 2.15 Å (6 O), In at 2.25 Å (6 O), In at 2.51 Å (6 O); H at 0.991 Å", "from_the_defect_Å": 0.99, "in_the_perfect_film": "In at 2.07 Å (6 O), In at 2.12 Å (6 O), In at 2.21 Å (6 O)", "moved_from_there_Å": 0.19, "initial-state_shift_in_r²SCAN_eV": 0.98, "of_which_the_change_from_the_perfect_film_eV": 1.53, "shift_with_the_hole_eV": {"r²SCAN": 1.45, "LAK": 1.62, "HSE06": 1.46}}, {"line": "In 3d of atom 12", "is": "the most changed metal within 4 Å", "neighbours": "O at 2.10, 2.11, 2.12, 2.14, 2.15 and 2.51 Å; nearest metal Zn at 3.09 Å", "from_the_defect_Å": 3.1, "in_the_perfect_film": "O at 2.13, 2.13, 2.14, 2.19, 2.20 and 2.21 Å; nearest metal In at 3.14 Å", "moved_from_there_Å": 0.16, "initial-state_shift_in_r²SCAN_eV": -0.07, "of_which_the_change_from_the_perfect_film_eV": 0.35, "shift_with_the_hole_eV": {"r²SCAN": 0.04, "LAK": 0.04, "HSE06": 0.04}}], "other_atoms_within_4_Å": {"columns": "the atom (and its neighbours), its distance from the defect in Å, its initial-state shift in r²SCAN, and the change in that from the perfect film, in eV", "rows": ["O 101 (Ga2, was Ga2Zn) 1.84 -0.18 -0.21", "In 4 (6 O) 2.54 -0.03 0.27", "In 22 (6 O) 2.70 0.17 0.23", "Ga 42 (4 O) 2.73 -0.05 -0.16", "O 125 (In2GaZn) 2.86 0.22 0.11", "O 161 (InGa3) 2.88 0.49 0.04", "O 145 (In3Ga) 2.92 0.32 -0.05", "Ga 30 (4 O) 2.92 0.24 0.08", "Ga 41 (4 O) 3.14 -0.01 0.09", "O 134 (InGa2) 3.22 0.33 0.03", "O 73 (In3Ga) 3.30 -0.02 0.09", "Ga 32 (5 O) 3.35 0.30 -0.01", "O 117 (In2GaZn) 3.37 0.53 0.16", "O 153 (In3Ga) 3.47 0.01 0.19", "O 97 (InGa2Zn) 3.50 0.47 -0.01", "O 158 (InGa2Zn) 3.53 0.47 -0.07", "O 142 (In2Ga) 3.59 -0.11 0.04", "In 9 (6 O) 3.71 0.04 0.01", "O 78 (InGa2) 3.85 -0.04 0.17", "O 133 (In2Zn) 3.92 -0.12 0.23", "O 95 (In2Ga) 3.97 -0.56 0.07"]}, "initial-state_shifts_in_r²SCAN_of_the_cell's_95_O_other_than_a_hydroxyl's": {"mean_change_from_the_perfect_film_of_the_14_within_4_Å_eV": 0.06, "greatest_eV": {"here": 0.8, "at_the_same_sites_in_the_perfect_film": 0.78}, "number_over_+0.8_eV": {"here": 1, "at_the_same_sites_in_the_perfect_film": 0}}, "rough_addition_to_the_shifts_beside_the_defect_if_it_were_alone,_with_no_background_or_free_carriers,_as_a_point_charge_in_the_film's_calculated_static_permittivity_eV": 0.2, "mean_seconds_for_one_hole_on_16_vCPUs,_with_the_last_two_starting_from_r²SCAN's_orbitals": {"the start in PBEsol": 289, "r²SCAN": 486, "LAK": 551, "HSE06": 3176}, "run_times": ["r²SCAN ground state, with core levels and field gradients, in VASP, 2 runs (168 to 169 atoms): 497 to 647 s each on 16 vCPUs (AMD EPYC, Intel Xeon).", "single points with a core hole in r²SCAN, then LAK, then HSE06, in VASP, 2 runs (169 atoms): 4,338 to 4,669 s each on 16 vCPUs (AMD EPYC, Intel Xeon).", "LAK ground state, with core levels and field gradients, in VASP (169 atoms): 681 s on 16 vCPUs (Intel Xeon).", "HSE06 ground state, with core levels and field gradients, in VASP (169 atoms): 3,425 s on 16 vCPUs (AMD EPYC)."]}